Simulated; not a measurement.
{"formula": "WMo5Al2", "space_group": "P-4m2", "property": "surface energy and work function", "of": {"face": "(0 0 1)", "terminations": ["Mo, with Mo2Al at 1.25 Å beneath it as cut", "Mo2Al, with W at 1.24 Å beneath it as cut"]}, "method": {"name": "r²SCAN on a slab", "program": "dft", "known_error": "In our r²SCAN tests, work functions were 0.2 eV too low on average and up to 0.7 (37 faces of 16 crystals), and five elements' mean surface energies within 21% of measurement; compounds' are untested."}, "notes": ["The surface stress is rough: in our test on one face of a metal, it went from 0.8 to 1.9 N/m with the mesh and the thickness.", "The cut breaks 32.8 Mo–Mo (3.03 to 3.05 Å), 24.6 Mo–Al (2.76 to 2.78 Å) and 4.1 W–Mo (2.49 Å) bonds per nm², for the two new faces together.", "The slab's two sides differ, so its energy and stress are their means, and any pair of numbers is in the order of the terminations.", "The slab is bare and stoichiometric. A learned potential (PET-OMat) chose its cut and starting positions, from which r²SCAN relaxed it, with its middle held. A reconstruction may have been missed, and no other thickness was tried.", "The values leave out spin–orbit coupling."], "structure": {"cell": {"a": 4.939, "c": 4.973}, "sites": [["W", "1a", 0, 0, 0], ["Mo", "1d", 0, 0, 0.5], ["Mo", "4k", 0.2497, 0.5, 0.2484], ["Al", "2g", 0, 0.5, 0.7483]], "relaxed_in": "r²SCAN", "starting_structure": "a calculated one from the Open Quantum Materials Database", "slab": {"atoms": 24, "thickness_A": 14.9, "surface_cell": {"a": 4.94, "b": 4.94, "gamma": 90.0}}}, "values": {"mean_surface_energy_J_per_m2": 2.98, "work_function_eV": [4.12, 4.67], "mean_tensile_surface_stress_averaged_over_directions_N_per_m": 2.5, "outer_atoms_move_out_from_slab_middle_A": [{"Mo": -0.13}, {"Mo": -0.2, "Al": 0.06}]}, "ground_state": {"method": "r²SCAN", "program": "dft", "energy_above_hull_meV_per_atom": 5, "magnetic_order": "none"}, "notes_on_the_results": {"notes": ["Another cut of this face gives 2.95 J/m²."]}, "run_times": {"this_property": ["The learned potential PET-OMat, first guess at the structure, which DFT may not use (8 atoms): 12 s on 4 vCPUs (AMD EPYC).", "The learned potential PET-OMat, screening and relaxations of candidate slabs, 3 runs (at most 112 atoms): from 52 s (1 face) to 3.1 min (12 faces) on 16 vCPUs (AMD EPYC), summing to 4.8 min.", "r²SCAN relaxation in a fixed cell, 6 runs (cell with vacuum): from 32 s (24 atoms, 64 k-points, 5 steps) to 5.6 min (48 atoms, 36 k-points, 10 steps) on 16 vCPUs, summing to 10 min.", "r²SCAN single point, 8 runs: from 31 s (24 atoms, 88 k-points, cell with vacuum) to 2.9 min (48 atoms, 64 k-points, cell with vacuum) on 16 vCPUs, summing to 9.1 min.", "r²SCAN single point, 3 runs (8 atoms): from 20 s (1,694 k-points) to 40 s (1,672 k-points) on 4 vCPUs (AMD EPYC), summing to 86 s.", "Together these used 6.5 vCPU-hours.", "These runs were for 6 cuts of its faces together."]}}